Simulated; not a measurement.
{"material": "amorphous SiO₂/largely crystalline HfO₂ with an oxide layer of 50% Dy and 50% Ge", "family": "dipole layers between amorphous silica and largely crystalline hafnia", "design": {"dopant": "Ge", "codopant": "Dy", "share": 50}, "added_cations_1e14_per_cm2": {"Dy": 3.63, "Ge": 3.63}, "method": "Learned potentials made this structure. NEP89 quenched the two films, and PET-MAD relaxed them, and then, with every mass set to 25 u, melted the middle of the stack at 5000 K, held it at 3200 K for 4.5 ps, cooled it to 1400 K in 9 ps and then to 100 K, and relaxed it. r²SCAN in our DFT code at 500 eV (PAW, Γ point, dipole correction) then relaxed it for up to 12 steps, towards 0.12 eV/Å. Atoms tagged 0 stayed where the potentials put them, and those tagged 2 moved as one body. The undoped stacks' and crystalline oxides' values were calculated beforehand in our DFT code, with the same PAW files. A threshold shift is the vacuum step of a blank, which is the same stack with a layer of HfO₂, less this stack's. The learned potential is poor for open 4f shells, so it melted Y in place of Dy, and only the DFT relaxation tells the two apart. There Dy is trivalent, with its 4f electrons held in the core, so their levels are left out of the gap.", "check_against_measurements": "This method missed its check: for six elements, differences between mean shifts were 0.32 V off, where 0.25 was allowed and predicting no change gives 0.44. That supports a large change's direction, and not its size. The other quantities are unchecked. Measured with Dy alone, in other stacks: about −0.25 V from a 1 nm cap, of which an unknown share reached the interface (Van Elshocht et al., Journal of Vacuum Science and Technology B 27, 209, 2009). No measured shift was compared for Ge.", "limits": "There is no silicon channel, gate metal or fixed charge, and the layer was put at the interface by hand. The potentials have no explicit long-range electrostatics. PET-MAD's energies favour large dipoles more than r²SCAN's do, so it probably exaggerates differences between layers. The slab's free faces can set its gap. The melt's height is fixed by an assumed volume for each oxide, which the added thickness mostly repeats.", "note": "This is one small glass. Its step scatters from glass to glass by 0.6 to 1.2 V, depending on the layer, so only the mean of many is a prediction. A state's shares are as our DFT code divides it among the atoms, and another division would give other shares.", "caution": "Some of these results are doubtful; see the notes after them.", "zero_of_the_shifts": "The blank only adds HfO₂ to HfO₂, which should shift nothing, yet its vacuum step lies 0.26 ± 0.05 V from that of the stack with no layer, for an unknown cause. So the zero of these shifts is unsure by about that much, and those from the blank were mostly more negative than the measured ones. This layer's mean shift is negative from the blank and positive from the stack with no layer, so the calculation doesn't show which way it moves a threshold.", "threshold_shift_of_all_cells_V": {"mean": -0.188, "standard_error": 0.068, "cells": 127, "mean_from_the_stack_with_no_layer": 0.074}, "r2SCAN": {"vacuum_step_hafnia_less_silica_eV": -2.034, "slab_gap_eV": 4.025, "highest_filled_state_shares": {"O": 0.94, "Si": 0.02, "Hf": 0.03, "Ge": 0.0, "Dy": 0.01}, "lowest_empty_state_shares": {"O": 0.44, "Si": 0.0, "Hf": 0.48, "Ge": 0.08, "Dy": 0.0}, "threshold_shift_V": 0.09, "largest_force_left_eV_per_angstrom": 0.11, "dopants": {"Dy": {"effective_coordination_number": 5.45, "oxygen_bond_angstrom": 2.264, "share_of_its_oxygens_on_Si": 0.3, "share_of_its_oxygens_on_Hf": 0.75}, "Ge": {"effective_coordination_number": 4.42, "oxygen_bond_angstrom": 1.784, "share_of_its_oxygens_on_Si": 0.29, "share_of_its_oxygens_on_Hf": 0.71}}, "Si_O_Si_bridges": 43, "oxygens_on_one_Si": 10, "O_O_bonds": 0}, "structure_from_the_learned_potentials": {"cell_angstrom": [10.5, 10.5, 30.0], "elements": "O O O O O Si Si O Si Si Si Si O O O O O O Si O O O Si O Si Si O Si Si O O O O O O Si O O O O Si O O O O Si Si Si O O O Si Si Si O O O O O O O Si O O O Si O O Si Si O O Hf Hf O Hf Hf O Hf O O O O O Hf O O O O Hf O O Hf Hf Hf Hf Hf O Hf O O Hf Hf O O O O O O O O Hf O O Hf O Hf O O O O O Hf O O Hf O O O O O Hf O O O O Hf O Hf O O O Hf O O O O O Ge Dy Dy O O O O Dy O Ge Dy Ge O O O O O Ge", "tags": "1110001010101101001111000100110001011100111010110101001111011100011100002121211222111211111221211111222121112222222222212111111221222111211212221111111111111111111111", "positions_angstrom": [[7.694, 0.686, 10.413], [1.165, 7.926, 9.862], [9.932, 8.353, 12.872], [3.056, 2.138, 5.62], [9.836, 2.84, 7.912], [6.588, 8.017, 8.869], [9.302, 6.908, 12.399], [6.633, 6.939, 7.665], [2.726, 8.244, 9.628], [5.746, 5.693, 7.177], [5.52, 3.381, 11.66], [9.728, 3.36, 6.358], [9.533, 9.495, 10.659], [3.292, 0.747, 11.021], [7.892, 8.933, 8.714], [9.709, 0.518, 12.918], [4.562, 0.267, 6.787], [6.863, 2.815, 7.852], [6.359, 6.409, 11.664], [1.671, 2.447, 12.093], [6.309, 2.087, 12.293], [6.513, 7.162, 10.232], [1.737, 2.535, 6.453], [1.404, 1.349, 7.529], [3.181, 6.99, 7.032], [0.581, 6.461, 10.227], [0.522, 5.616, 8.862], [4.098, 9.515, 7.654], [10.228, 9.736, 12.078], [9.542, 1.883, 20.263], [2.936, 9.624, 8.805], [5.341, 8.984, 8.543], [10.031, 4.957, 6.483], [1.255, 10.197, 11.859], [1.696, 6.51, 6.631], [1.725, 1.127, 11.195], [3.465, 8.512, 11.026], [1.932, 6.972, 13.965], [3.284, 7.019, 8.667], [5.412, 4.876, 8.538], [0.418, 3.16, 17.372], [0.722, 1.49, 9.973], [6.359, 4.772, 11.613], [1.871, 3.975, 7.222], [4.09, 3.628, 12.332], [6.883, 3.196, 6.258], [1.269, 5.773, 13.089], [2.733, 3.145, 13.118], [3.531, 8.483, 6.531], [1.922, 4.436, 13.643], [0.426, 2.668, 5.497], [4.013, 9.91, 11.642], [5.512, 3.273, 8.652], [0.095, 1.511, 8.485], [9.585, 6.611, 10.824], [7.704, 6.855, 12.554], [1.502, 5.9, 11.464], [10.132, 5.829, 13.283], [6.562, 4.777, 6.128], [5.555, 10.125, 11.161], [7.194, 10.301, 13.082], [8.597, 10.136, 9.529], [9.449, 0.382, 8.387], [4.343, 6.039, 6.452], [8.344, 2.953, 5.65], [6.695, 0.625, 11.695], [5.379, 2.821, 10.153], [5.196, 7.028, 12.522], [0.892, 5.282, 7.323], [4.426, 1.811, 6.41], [4.299, 2.592, 7.834], [5.72, 2.302, 5.562], [7.38, 1.836, 24.072], [9.227, 0.471, 18.745], [2.127, 0.693, 24.492], [0.626, 8.416, 20.292], [3.88, 1.843, 24.072], [1.768, 2.015, 20.095], [7.246, 8.595, 20.118], [2.124, 5.947, 24.5], [0.377, 3.096, 22.493], [9.127, 8.386, 24.441], [5.122, 6.875, 20.513], [4.127, 9.824, 13.25], [2.283, 0.511, 18.726], [5.632, 0.693, 24.495], [6.87, 3.991, 15.933], [7.61, 6.619, 19.923], [2.211, 9.707, 20.836], [7.6, 2.757, 20.441], [0.06, 3.972, 18.849], [0.375, 5.622, 22.685], [3.875, 7.097, 24.07], [8.925, 8.226, 16.49], [9.128, 9.754, 22.963], [5.746, 5.395, 19.46], [6.683, 5.953, 16.08], [8.9, 9.964, 15.486], [8.984, 5.503, 19.011], [7.266, 0.952, 19.663], [9.125, 5.945, 24.503], [0.376, 1.839, 24.073], [5.629, 9.758, 22.967], [9.618, 3.551, 16.466], [5.627, 5.949, 24.499], [7.617, 7.54, 15.173], [3.402, 1.058, 17.215], [1.866, 4.304, 20.832], [7.38, 0.371, 22.675], [5.627, 3.135, 24.447], [9.128, 3.131, 24.455], [2.126, 9.76, 22.963], [2.124, 8.388, 24.436], [0.376, 8.348, 22.483], [7.378, 7.094, 24.072], [0.376, 0.375, 22.677], [9.127, 4.504, 22.98], [7.387, 3.094, 22.494], [5.623, 8.389, 24.442], [0.22, 7.613, 16.151], [3.878, 8.349, 22.484], [5.553, 6.285, 17.68], [3.643, 3.013, 20.406], [10.458, 6.798, 19.231], [5.106, 7.031, 15.368], [4.446, 8.095, 17.008], [8.34, 9.184, 18.222], [7.382, 8.343, 22.485], [3.876, 5.621, 22.687], [5.644, 9.567, 20.934], [3.881, 0.375, 22.679], [5.627, 4.509, 22.977], [2.129, 3.134, 24.447], [0.38, 1.559, 17.738], [4.198, 1.32, 19.615], [9.112, 9.409, 20.7], [0.375, 7.096, 24.069], [7.404, 4.074, 18.935], [3.943, 8.478, 20.324], [9.126, 0.688, 24.493], [5.776, 8.751, 18.59], [7.379, 5.621, 22.686], [2.124, 4.507, 22.976], [3.879, 3.096, 22.49], [0.498, 9.827, 18.833], [8.126, 2.082, 14.536], [8.355, 6.296, 17.261], [2.784, 8.917, 15.772], [8.501, 0.452, 14.15], [5.869, 8.457, 13.922], [3.528, 0.351, 15.164], [1.745, 3.924, 17.036], [9.239, 4.268, 20.882], [7.854, 1.48, 17.318], [2.773, 6.713, 16.97], [5.605, 0.44, 18.083], [3.371, 9.263, 18.496], [8.081, 2.762, 16.143], [1.992, 5.5, 18.648], [0.374, 3.142, 20.562], [3.946, 4.47, 19.079], [3.102, 2.174, 14.292], [5.316, 9.754, 16.071], [2.317, 7.239, 20.092], [5.685, 3.796, 20.854], [1.857, 7.458, 15.638]]}, "structure_after_r2SCAN": {"cell_angstrom": [10.5, 10.5, 30.0], "elements": "O O O O O Si Si O Si Si Si Si O O O O O O Si O O O Si O Si Si O Si Si O O O O O O Si O O O O Si O O O O Si Si Si O O O Si Si Si O O O O O O O Si O O O Si O O Si Si O O Hf Hf O Hf Hf O Hf O O O O O Hf O O O O Hf O O Hf Hf Hf Hf Hf O Hf O O Hf Hf O O O O O O O O Hf O O Hf O Hf O O O O O Hf O O Hf O O O O O Hf O O O O Hf O Hf O O O Hf O O O O O Ge Dy Dy O O O O Dy O Ge Dy Ge O O O O O Ge", "tags": "1110001010101101001111000100110001011100111010110101001111011100011100002121211222111211111221211111222121112222222222212111111221222111211212221111111111111111111111", "positions_angstrom": [[7.617, 0.634, 10.433], [1.147, 7.942, 9.834], [9.938, 8.294, 12.872], [3.056, 2.138, 5.62], [9.836, 2.84, 7.912], [6.588, 8.017, 8.869], [9.295, 6.862, 12.377], [6.633, 6.939, 7.665], [2.713, 8.244, 9.618], [5.746, 5.693, 7.177], [5.546, 3.399, 11.64], [9.728, 3.36, 6.358], [9.505, 9.556, 10.719], [3.207, 0.746, 10.974], [7.892, 8.933, 8.714], [9.648, 0.412, 13.153], [4.562, 0.267, 6.787], [6.863, 2.815, 7.852], [6.369, 6.433, 11.697], [1.688, 2.459, 12.158], [6.318, 2.102, 12.29], [6.484, 7.213, 10.267], [1.737, 2.535, 6.453], [1.404, 1.349, 7.529], [3.181, 6.99, 7.032], [0.576, 6.476, 10.22], [0.522, 5.616, 8.862], [4.098, 9.515, 7.654], [10.169, 9.732, 12.165], [8.84, 1.932, 20.318], [2.936, 9.624, 8.805], [5.341, 8.984, 8.543], [10.031, 4.957, 6.483], [1.17, 10.275, 11.938], [1.696, 6.51, 6.631], [1.666, 1.168, 11.218], [3.415, 8.509, 11.037], [1.709, 6.963, 14.075], [3.284, 7.019, 8.667], [5.412, 4.876, 8.538], [-0.206, 3.251, 17.484], [0.676, 1.547, 9.995], [6.369, 4.795, 11.584], [1.871, 3.975, 7.222], [4.104, 3.672, 12.274], [6.883, 3.196, 6.258], [1.225, 5.758, 13.095], [2.798, 3.183, 13.124], [3.531, 8.483, 6.531], [1.986, 4.478, 13.64], [0.426, 2.668, 5.497], [3.891, 9.932, 11.661], [5.512, 3.273, 8.652], [0.095, 1.511, 8.485], [9.575, 6.622, 10.793], [7.715, 6.827, 12.568], [1.495, 5.947, 11.478], [10.087, 5.722, 13.22], [6.562, 4.777, 6.128], [5.454, 10.129, 11.259], [7.076, 10.272, 13.135], [8.583, 10.14, 9.541], [9.449, 0.382, 8.387], [4.343, 6.039, 6.452], [8.344, 2.953, 5.65], [6.632, 0.61, 11.731], [5.397, 2.81, 10.148], [5.207, 7.01, 12.6], [0.892, 5.282, 7.323], [4.426, 1.811, 6.41], [4.299, 2.592, 7.834], [5.72, 2.302, 5.562], [6.658, 1.875, 24.173], [8.549, 0.552, 18.737], [1.406, 0.731, 24.593], [-0.122, 8.51, 20.377], [3.158, 1.881, 24.173], [1.069, 2.071, 20.195], [6.566, 8.649, 20.184], [1.403, 5.985, 24.601], [-0.345, 3.134, 22.594], [8.406, 8.424, 24.542], [4.383, 6.939, 20.535], [3.855, 9.858, 13.276], [1.604, 0.606, 18.771], [4.91, 0.731, 24.596], [6.366, 4.009, 15.851], [6.906, 6.661, 20.026], [1.479, 9.756, 20.954], [6.893, 2.788, 20.523], [-0.607, 4.041, 18.961], [-0.347, 5.66, 22.786], [3.153, 7.135, 24.171], [8.46, 8.167, 16.647], [8.406, 9.792, 23.064], [5.051, 5.446, 19.527], [6.136, 5.967, 16.121], [8.593, 9.915, 15.65], [8.295, 5.539, 19.149], [6.578, 1.0, 19.684], [8.403, 5.983, 24.604], [-0.345, 1.878, 24.174], [4.907, 9.796, 23.068], [9.036, 3.677, 16.557], [4.905, 5.987, 24.6], [7.145, 7.569, 15.297], [2.661, 1.093, 17.212], [1.16, 4.362, 20.941], [6.658, 0.41, 22.776], [4.905, 3.173, 24.548], [8.406, 3.169, 24.556], [1.405, 9.798, 23.064], [1.402, 8.426, 24.536], [-0.345, 8.386, 22.584], [6.656, 7.132, 24.173], [-0.345, 0.413, 22.778], [8.405, 4.542, 23.081], [6.665, 3.132, 22.595], [4.902, 8.427, 24.542], [-0.282, 7.432, 16.205], [3.156, 8.387, 22.584], [4.98, 6.253, 17.71], [2.926, 3.112, 20.504], [9.737, 6.878, 19.314], [4.616, 7.159, 15.426], [3.918, 8.129, 17.074], [7.797, 9.197, 18.316], [6.66, 8.382, 22.586], [3.154, 5.659, 22.788], [4.934, 9.616, 20.99], [3.159, 0.413, 22.78], [4.906, 4.547, 23.078], [1.407, 3.172, 24.548], [-0.26, 1.648, 17.827], [3.462, 1.449, 19.654], [8.421, 9.436, 20.832], [-0.346, 7.134, 24.17], [6.709, 4.109, 19.03], [3.187, 8.526, 20.463], [8.404, 0.726, 24.594], [5.272, 8.76, 18.575], [6.657, 5.659, 22.787], [1.403, 4.545, 23.077], [3.157, 3.135, 22.591], [-0.146, 9.887, 18.888], [7.921, 2.038, 14.601], [7.748, 6.28, 17.366], [2.208, 8.948, 15.874], [8.326, 0.399, 14.271], [5.526, 8.536, 14.007], [3.011, 0.366, 15.179], [1.137, 3.993, 17.174], [8.513, 4.303, 20.984], [7.317, 1.545, 17.336], [2.268, 6.758, 17.108], [4.84, 0.436, 18.217], [2.879, 9.423, 18.629], [7.578, 2.797, 16.136], [1.305, 5.604, 18.736], [-0.328, 3.172, 20.651], [3.23, 4.576, 19.196], [3.254, 2.26, 14.312], [4.71, 9.861, 16.175], [1.58, 7.333, 20.158], [4.975, 3.865, 20.952], [1.374, 7.437, 15.717]]}, "notes_on_the_results": {"known_limit": "Where our DFT code holds a lanthanide's 4f shell in the core, it uses pslibrary's PAW files with an added f projector. That projector was set by agreement with VASP, so a repeat in VASP isn't wholly independent. "}, "run_times": ["melt and quench of 2 cells with the learned potential PET-MAD, 64 runs (166 atoms): 1,964 to 5,375 s each on 4 vCPUs (AMD EPYC, Intel Xeon).", "r²SCAN relaxation in our DFT code, 128 runs (166 atoms): 105 to 1,311 s each on 16 vCPUs (AMD EPYC, Intel Xeon).", "HSE06 single point in our DFT code, 4 runs (166 atoms): 472 to 553 s each on 16 vCPUs (AMD EPYC)."]}